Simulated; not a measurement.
{"formula": "CaZrTeO6", "space_group": "P312", "property": "band gap under pressure", "method": {"name": "r²SCAN, from cells of slightly less and more volume with the shape and atoms relaxed, at 0 K", "program": "dft", "known_error": "In our tests of r²SCAN on nine mostly stiff crystals without moments, the gap's dE/d ln V was on average 1.0 eV from the measured one and its dE/dP 7 meV per GPa, though a soft crystal's error per GPa can be many times that."}, "notes": ["The slopes leave out spin–orbit coupling, which can change them.", "The remaining notes are on the crystal's structure and ground state.", "The crystal lies 49 meV per atom above another structure of this formula, one from our own calculations in space group Pna2_1.", "The gap in r²SCAN is typically 20 to 30% too narrow, by our tests."], "structure": {"cell": {"a": 5.371, "c": 4.937}, "sites": [["Ca", "1a", 0, 0, 0], ["Zr", "1d", "1/3", "2/3", 0.5], ["Te", "1f", "2/3", "1/3", 0.5], ["O", "6l", 0.3791, 0.024, 0.7173]], "relaxed_in": "r²SCAN", "starting_structure": "a calculated one, made by putting other elements into a structure from the Materials Project or the Crystallography Open Database and relaxing it with the learned potential PET-OMat"}, "values": {"gap_slope_with_pressure_meV_per_GPa": 22.0, "gap_slope_with_log_volume_eV": -2.0, "least_direct_gap_slope_with_log_volume_eV": -1.23, "hydrostatic_bulk_modulus_GPa": 90.6}, "ground_state": {"method": "r²SCAN", "program": "dft", "energy_above_hull_meV_per_atom": 49, "band_gap_eV": 3.44, "band_gap_with_spin_orbit_eV": 3.45, "magnetic_order": "none"}, "notes_on_the_results": {"notes": ["With 2% less and more volume (steps of 0.02 in ln V), and the shape and atoms relaxed, the pressure changes by +1.90 and −1.72 GPa, which is a bulk modulus of 90.6 GPa. Each 1% of volume changes a by 0.15% and c by 0.71%.", "The r²SCAN gap changes by +38 meV when squeezed and by −42 meV when stretched, so dE/d ln V is −2.00 eV and dE/dP is 22.0 meV per GPa.", "The least direct gap changes by +22 meV when squeezed and by −27 meV when stretched, so its dE/d ln V is −1.23 eV and its dE/dP is 13.5 meV per GPa."]}, "run_times": {"this_property": ["r²SCAN relaxation in a fixed cell, 5 runs (9 atoms, 392 k-points): from 4 s (1 step) to 11 s (4 steps) on 16 vCPUs, summing to 35 s.", "r²SCAN single point with band energies, 3 runs (9 atoms, bands at 40 k-points): from 11 s (96 k-points) to 11 s (81 k-points) on 4 vCPUs (Intel Xeon), summing to 33 s.", "Together these used 12 vCPU-minutes."]}}